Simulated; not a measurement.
{"formula": "Bi2ScO4Cl", "space_group": "P4/mmm", "property": "Bader charges", "method": {"name": "r²SCAN, with Bader's analysis of the density", "program": "our DFT code", "known_error": "In our tests on over 100 crystals, our DFT code's and VASP's mean charges of an element differed by 0.01 e in the median, and by about 0.3 e at most, in perchlorates, where our DFT code's match a calculation with all the electrons."}, "notes": ["A Bader charge is not an oxidation state: in a salt it's usually smaller, and in an alloy it also counts how the atoms share the space.", "Our own script averages the atoms' charges, and gives any maximum of the density on a bond between two like atoms of a non-metal or metalloid to those atoms.", "The values leave out spin–orbit coupling.", "The remaining notes are on the crystal's structure and ground state.", "With spin–orbit coupling a gap in r²SCAN is usually too narrow, so it needn't be nearer the real one than the gap without."], "structure": {"cell": {"a": 3.765, "c": 8.899}, "sites": [["Bi", "2g", 0, 0, 0.2722], ["Sc", "1c", 0.5, 0.5, 0], ["O", "4i", 0, 0.5, 0.1434], ["Cl", "1d", 0.5, 0.5, 0.5]], "relaxed_in": "r²SCAN", "starting_structure": "a calculated one, made by putting other elements into a structure from the Materials Project or the Crystallography Open Database and relaxing it with the learned potential PET-OMat"}, "values": {"mean_charges_e": {"Bi": 1.89, "Sc": 2.17, "O": -1.29, "Cl": -0.78}, "mean_basin_volumes_Å3": {"Bi": 19.5, "Sc": 8.7, "O": 12.8, "Cl": 27.4}}, "ground_state": {"method": "r²SCAN", "program": "our DFT code", "energy_above_hull_meV_per_atom": 19, "magnetic_order": "none"}, "notes_on_the_results": {"notes": ["The remaining notes are on the crystal's structure and ground state.", "Without spin–orbit coupling, a wide gap in r²SCAN of an oxide of Bi is typically within about 10% of the measured edge of absorption."]}, "run_times": {"this_property": ["Our DFT code, r²SCAN single point with Bader charges (8 atoms, 294 k-points): 5 s on 4 vCPUs (AMD EPYC)."]}}